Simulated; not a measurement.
{"step": "MoO2(CH3)Cl* + H* → MoO2Cl* + CH4*", "face": "Mo(321)", "about": "Part of a network of reactions for the thermal atomic layer deposition of Mo on itself. The slab was cut from the crystal at rev-vdW-DF2's lattice (a = 3.149 Å), and is 8.2 Å thick, with its lowest 45% of atoms held. It has narrow (110) terraces, between close-packed steps. In rev-vdW-DF2's tests of this slab with Cl, CO and an adatom, a finer k-mesh than the energies' moved an energy of adsorption by up to 0.02 eV (0.9%), a wider cell (where the site was the same) by 0.010 eV (0.5%), and more held layers by 0.007 eV (0.4%), where the percentages are of those energies' mean size.", "method": "Plane-wave PAW DFT in our DFT code. rev-vdW-DF2 made the structures and vibrations, from starts that learned potentials proposed, and r²SCAN+rVV10, optB88-vdW and RPBE are single points on those structures. optB88-vdW is close kin to rev-vdW-DF2, so their agreement shows little, and RPBE has no dispersion, so it binds large fragments too weakly. A star marks what is adsorbed. Each fragment is alone in its cell on a clean face, where a film that grows is crowded and rough. Energies are electronic, with no zero-point energy unless they say so. The slab is Mo66, with its lowest 30 atoms held, in a cell of 1.11 nm² by 25 Å, with a dipole correction. Its k-mesh is 2×2 shifted for structures and 3×3 for energies, which are extrapolated from a Gaussian smearing of 0.2 eV. Each energy had a search for lower electronic states. rev-vdW-DF2's also tested for a magnet, and the other methods have spin only where it found one. Wavenumbers are with the slab held still, so by the reduced mass the stretch of a bond to one of its atoms is too low, by up to about half where that atom is much the lighter. Reactants and products are each at their lowest found, and apart, from runs that aren't among those timed here. Atoms count as bonded within 1.22 times the sum of their covalent radii plus 0.1 Å, and hollows of different stacking aren't told apart.", "search": "The learned potential PET-MAD began 36 scans and 80 guesses with the bonds half made, and refined the lowest, which it also tried at 24 other places. Another learned potential climbed from 32 copies of the lowest tops. DFT tried 2 of the lowest paths, and a lower one may exist. Moves between sites and conformers are taken to be faster than the step. One calculator jumped between all these structures, which is the likely cause of any warning on its trajectory's energy.", "known_errors": ["Against 15 barriers of small molecules on Ru, Rh, Ir and NiAl, derived from measurements (three are those of functionals that match molecular beams, one of them RPBE), the mean absolute error was 0.41 eV (46% of the mean size) in rev-vdW-DF2, 0.50 (55%) in r²SCAN+rVV10, 0.35 (39%) in optB88-vdW and 0.16 (18%) in RPBE. On average rev-vdW-DF2 put the 7 from the gas 0.56 eV (77%) too low, the 5 splittings on the surface 0.29 eV (31%) too low and the 3 recombinations 0.28 eV (22%) too high. In rev-vdW-DF2, 29 differences between them of over 0.2 eV (0.87 on average) were 58% off, and 86% had the right sign. So rev-vdW-DF2 missed our pass mark (0.2 eV and 25%, with differences under 50% off and 85% right in sign). RPBE met it. Trends between faces are barely tested. No measured case had a halogen, a precursor or a large ligand, or was on Mo or a silicide.", "In all 26 whole reactions that were checked against tabulated enthalpies (of metal halides, carbonyls and RuO₄), all four methods put the way from the gaseous precursor to the film too far uphill, by a mean 1.6 to 1.9 eV a molecule (47% to 57% of the mean size). Their spread doesn't show this error, and how it's shared among the steps is unknown.", "A random 162 steps were searched again on PET-MAD alone, about three times as hard and from another seed. In rev-vdW-DF2 its top was over 0.1 eV lower (about 14% of a typical barrier) in 24, and that much higher in 11. Only 10 of the lower ones were converged saddles that lead to the products, and those were at most 0.5 eV lower.", "As a test of the program alone, VASP made r²SCAN+rVV10 single points on the same structures for 1099 steps of smaller fragments without spin. Its barriers differed from our DFT code's by a mean 0.004 eV (0.6% of their mean size), and by at most 0.03."], "outcome": "The top is a saddle that was converged on DFT's forces, with a negative curvature along its mode. DFT relaxations from its two sides gave the structures before and after it. Those could stop at 0.05 eV/Å, so either may be a shelf and no true minimum. It's the highest point of a path of several stages, not all of which DFT followed.", "top_above_the_reactants_eV": {"rev-vdW-DF2": 1.26, "r²SCAN+rVV10": 1.4, "optB88-vdW": 1.29, "RPBE": 1.22, "range": "0.18 eV, 14% of their mean size (0.14 eV without RPBE)"}, "reaction_energy_eV": {"rev-vdW-DF2": 0.25, "r²SCAN+rVV10": 0.43, "optB88-vdW": 0.17, "RPBE": -0.02, "range": "0.45 eV, 207% of their mean size (0.26 eV without RPBE)", "signs": "too near zero to tell"}, "rates": {"about": "By transition-state theory, at kT/h over the highest in free energy of the top and the two sides, with no tunnelling, diffusion or count of equivalent paths. Where two fragments meet, a constant is per site, and is to be multiplied by both coverages. The adsorbate's atoms vibrate harmonically on a rigid slab, with imaginary modes and those under 50 cm⁻¹ raised to that, which understates the entropy of what is loosely bound.", "°C": [200, 300, 400], "forward": {"rev-vdW-DF2_zero_point_change_to_the_top_eV": -0.01, "rev-vdW-DF2_prefactor_over_the_top_at_300_°C_per_s": "1.3e+13", "log10_rate_constant_per_s": {"rev-vdW-DF2": [-0.3, 2.0, 3.7], "r²SCAN+rVV10": [-1.8, 0.9, 2.7], "optB88-vdW": [-0.7, 1.8, 3.5], "RPBE": [0.2, 2.5, 4.1], "range": [2.0, 1.6, 1.4], "range_without_RPBE": [1.5, 1.1, 1.0]}}, "backward": {"rev-vdW-DF2_zero_point_change_to_the_top_eV": -0.14, "rev-vdW-DF2_prefactor_over_the_top_at_300_°C_per_s": "3.6e+11", "log10_rate_constant_per_s": {"rev-vdW-DF2": [2.3, 3.9, 5.0], "r²SCAN+rVV10": [2.7, 4.3, 5.4], "optB88-vdW": [1.1, 2.9, 4.2], "RPBE": [-0.1, 1.9, 3.4], "range": [2.8, 2.4, 2.0], "range_without_RPBE": [1.6, 1.4, 1.2]}}}, "in_rev-vdW-DF2": {"apart": {"MoO2(CH3)Cl*": "Mo to 6 Mo; C to 1 Mo; H to 1 Mo; Cl to 2 Mo; O to 3 Mo; O to 2 Mo", "H*": "H to 2 Mo", "MoO2Cl*": "Mo to 6 Mo; Cl to 1 Mo; O to 3 Mo; O to 2 Mo", "CH4*": "no bond to the slab"}, "along_the_path": {"before": {"eV_against_the_top_on_the_structures_mesh": -1.14, "parting_Mo1–C2_Å": 2.2, "forming_C2–H9_Å": 2.72, "bonded": "Mo to 6 Mo; C to 1 Mo; H to 1 Mo; Cl to 2 Mo; O to 2 Mo (×2); H to 3 Mo"}, "top": {"eV_against_the_top_on_the_structures_mesh": 0.0, "parting_Mo1–C2_Å": 2.27, "forming_C2–H9_Å": 1.52, "bonded": "Mo to 6 Mo; Cl to 1 Mo; O to 3 Mo; O to 2 Mo"}, "after": {"eV_against_the_top_on_the_structures_mesh": -0.39, "parting_Mo1–C2_Å": 2.64, "forming_C2–H9_Å": 1.14, "bonded": "Mo to 6 Mo; Cl to 1 Mo; O to 3 Mo; O to 2 Mo"}}, "at_the_top": {"bonds_to_the_slab_Å": {"Mo1–Mo(s)": [2.62, 2.65, 2.86, 2.96, 3.1, 3.36], "Cl6–Mo(s)": [2.5], "O7–Mo(s)": [2.06, 2.13, 2.22], "O8–Mo(s)": [1.99, 2.09]}, "own_bonds_Å": {"Mo1–C2": 2.27, "C2–H3": 1.1, "C2–H4": 1.1, "C2–H5": 1.11, "Mo1–Cl6": 2.45, "Mo1–O7": 2.18, "Mo1–O8": 2.06, "Mo1–H9": 1.85}, "bader_charge_e": -2.08, "bader_charges_e": {"Mo1": 1.02, "C2": -0.28, "H3": 0.03, "H4": 0.02, "H5": 0.03, "Cl6": -0.59, "O7": -1.11, "O8": -1.06, "H9": -0.13}, "work_function_eV": {"clean": 4.45, "with_it": 4.37}, "d_band_centre_of_the_bonded_atoms_when_clean_eV": -0.19, "largest_move_of_a_slab_atom_Å": 0.16, "wavenumbers_cm-1": "950i 52 98 110 151 164 180 192 217 267 271 317 387 401 418 472 523 546 707 892 1177 1340 1381 1432 2832 2962 3009", "structure_Å": "Mo1 0.00 0.00 0.98; C2 -0.88 1.74 2.13; H3 -1.96 1.93 2.18; H4 -0.32 2.69 2.18; H5 -0.59 1.12 3.00; Cl6 2.21 0.68 1.81; O7 0.84 -1.99 0.73; O8 -1.73 -0.94 1.57; H9 -0.99 1.52 0.63; Mo(s) 1.14 -1.38 -1.38; Mo(s) -0.92 0.47 -1.43; Mo(s) 0.07 2.91 -0.70; Mo(s) 2.10 1.06 -0.66; Mo(s) -2.98 -0.30 0.15; Mo(s) -1.09 -2.22 0.04; Mo(s) 1.12 -3.99 0.04"}}, "run_times": ["a search for a fragment's poses with the learned potential PET-MAD (74 atoms): 532 s on 16 vCPUs (AMD EPYC).", "a search for a step's saddles with the learned potential PET-MAD (75 atoms): 2,271 s on 16 vCPUs (Intel Xeon).", "rev-vdW-DF2 search for a saddle and its ends in our DFT code, with the learned potential PET-MAD choosing the steps, 2 runs (75 atoms): 560 to 1,188 s each on 16 vCPUs (AMD EPYC, Intel Xeon).", "rev-vdW-DF2 relaxation of a slab in our DFT code (66 atoms): 29 s on 16 vCPUs (AMD EPYC).", "rev-vdW-DF2 single point on a slab in our DFT code, with a search for lower electronic states, 3 runs (66 to 75 atoms): 16 to 1,572 s each on 16 vCPUs (AMD EPYC, Intel Xeon).", "r²SCAN+rVV10 single point on a slab in our DFT code, with a search for lower electronic states, 2 runs (66 to 75 atoms): 117 to 245 s each on 16 vCPUs (AMD EPYC).", "optB88-vdW single point on a slab in our DFT code, with a search for lower electronic states, 2 runs (66 to 75 atoms): 36 to 64 s each on 16 vCPUs (AMD EPYC).", "RPBE single point on a slab in our DFT code, with a search for lower electronic states, 2 runs (66 to 75 atoms): 34 to 69 s each on 16 vCPUs (AMD EPYC).", "searches for saddles and their ends with a learned potential, and not DFT (75 atoms): 8 s on one shared H100.", "rev-vdW-DF2 force constants of an adsorbate by finite differences in our DFT code, 2 runs (75 atoms): 373 to 1,018 s each on 16 vCPUs (AMD EPYC, Intel Xeon)."]}